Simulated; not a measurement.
{"formula": "Si3N4", "space_group": "P6_3/m", "property": "a dopant's or impurity's charge states, levels and formation energy", "of": {"defect": "In on Si's site"}, "series": ["Guests on Si's site in Si3N4 (P6_3/m)", "In on Si's site in different crystals"], "results": {"r²SCAN": {"method": {"name": "r²SCAN supercell at one k-point, searched from several starting structures in PBEsol, corrected for its size, and set against HSE06's band edges, with the energies of the states that are stable or nearly so from a larger supercell of 168 atoms", "program": "VASP 6.6.1 for the supercells and the alignment of the band edges, and our DFT code for the host's permittivities, gap in HSE06 and competing phases, with our own scripts for the search, the relaxations and the size correction", "known_error": "As it's run here, 23 levels of single acceptors were 0.20 eV from measured ones on average, or 48% of their mean depth, and mostly too deep. It gave no value for 1 more, which may be the harder ones. The tests of the method as it's run here weren't blind: the calculation, and our rules for which values count, were refined after results on those cases had been seen, though nothing was fitted to them. With earlier builds and no larger supercell, a blind test missed our pass mark on 15 acceptors, whose depths were 0.20 eV from measured ones on average (75% of the mean depth), and mostly too large. Localised holes have come out as much as 0.8 eV too deep, which for Zn in Ga₂O₃ was 108% of the measured depth. Formation energies were checked only for 8 interstitial 3d metals in Si, and were 0.43 eV (16%) from measured ones on average, and mostly too low.", "formation_energies": "They are VASP's, all lowered by 0.07 eV, which is our DFT code's difference from it on single points at a charge of −1, each with its own elements. That is because VASP's PAW files here are lighter."}, "values": {"host_band_gap_in_HSE06_eV": 5.77, "stable_charges": [0, -1, -3], "further_charges_may_be_stable": true, "transition_levels": [{"charges": "0/-1", "rests_on": "the carrier's orbital in the distorted cell without it, which avoids self-interaction", "above_valence_band_eV": 1.04, "below_conduction_band_eV": 4.73, "kind": "hole localised at the defect"}, {"charges": "-1/-3", "above_valence_band_eV": 5.45, "below_conduction_band_eV": 0.32}], "formation_energy_with_fermi_level_at_valence_band_top_eV": {"0": 4.23, "-1": 5.28, "-2": 11.5, "-3": 16.17}, "formation_energy_with_fermi_level_in_mid_gap_eV": 2.39, "growth_for_these_energies": {"favours_the_defect": "most", "chemical_potentials_from_elements_at_0_K_eV": {"In": 0.0, "Si": -1.6}, "in_equilibrium_with": ["elemental In", "N₂ gas at 1000 K and 1 bar"]}, "unpaired_electrons": {"0": 1, "-1": 0, "-3": 0}, "capture_of_a_carrier": {"charge_before": 0, "captures": "electron", "zero_phonon_line_eV": 4.73, "relaxation_energy_eV": 0.77, "mean_phonon_energy_meV": 88, "huang_rhys_factor": 8.8, "classical_barrier_to_nonradiative_capture_eV": 5.04, "emission_peak_if_radiative_eV": 3.95, "emission_width_at_300_K_eV": 0.64}}, "bader_charges": {"method": "Bader's partition of r²SCAN's density in our DFT code, on VASP's structures and spins, in units of e. They are usually much smaller than formal charges.", "by_the_cell's_charge": {"−1": {"guest": 1.72, "atom_that_it_replaces": 3.22, "nearest_neighbours": [{"element": "N", "count": 4, "mean_charge": -2.24, "in_the_perfect_crystal": -2.41}]}, "−3": {"guest": 0.65, "atom_that_it_replaces": 3.22, "nearest_neighbours": [{"element": "N", "count": 4, "mean_charge": -2.32, "in_the_perfect_crystal": -2.41}]}}}, "second_code": {"method": "Our DFT code repeated the stable states in r²SCAN as single points on VASP's structures and spins, with its own PAW files and its own energies of the elements. It then searched each for a lower electronic state, with the spin free and the atoms held. The structures, the band edges, any change in a larger supercell and any hydrogen-like estimate are taken from the first calculation, so those aren't checked. For a localised carrier only the closed shell at its structure was repeated, since its energy is taken from that.", "levels_above_valence_band": {"(0/−1)": {"VASP_eV": 1.04, "dft_eV": 1.02, "difference_as_percent_of_the_gap": -0.4}, "(−1/−3)": {"VASP_eV": 5.45, "dft_eV": 5.44, "difference_as_percent_of_the_gap": -0.2}}, "formation_energy_from_the_elements_in_mid_gap": {"VASP_eV": 4.07, "dft_eV": 4.0, "difference_as_percent": -1.7}, "search_by_charge": {"−1": "It found no state more than 0.05 eV lower.", "−3": "It found no state more than 0.05 eV lower."}}}, "HSE06": {"method": {"name": "HSE06 supercell at one k-point, with the atoms relaxed from where r²SCAN left them after a search in PBEsol, and also from where the other hybrid did, and from its own state with a further hole, and corrected for its size, with r²SCAN's changes of energy in a larger supercell of 168 atoms", "program": "Our DFT code, after the semilocal runs in VASP 6.6.1, with our own scripts for the search, the relaxations and the size correction", "known_error": "As it's run here, 22 levels of single acceptors were 0.12 eV from measured ones on average, or 29% of their mean depth. It gave no value for 2 more, which may be the harder ones. The tests of the method as it's run here weren't blind: the calculation, and our rules for which values count, were refined after results on those cases had been seen, though nothing was fitted to them. It usually binds a localised hole less deeply than the study in r²SCAN does."}, "values": {"host_band_gap_eV": 5.77, "stable_charges": [0, -1, -3], "further_charges_may_be_stable": true, "transition_levels": [{"charges": "0/-1", "above_valence_band_eV": 0.63, "below_conduction_band_eV": 5.13}, {"charges": "-1/-3", "above_valence_band_eV": 5.47, "below_conduction_band_eV": 0.3}], "capture_of_a_carrier": {"charge_before": 0, "captures": "electron", "zero_phonon_line_eV": 5.13, "relaxation_energy_eV": 0.86, "mean_phonon_energy_meV": 88, "huang_rhys_factor": 9.8, "classical_barrier_to_nonradiative_capture_eV": 5.27, "emission_peak_if_radiative_eV": 4.27, "emission_width_at_300_K_eV": 0.67}}}, "DD-RSH-CAM": {"method": {"name": "DD-RSH-CAM supercell at one k-point, with the atoms relaxed from where r²SCAN left them after a search in PBEsol, and also from where the other hybrid did, and from its own state with a further hole, and corrected for its size, with r²SCAN's changes of energy in a larger supercell of 168 atoms", "program": "Our DFT code, after the semilocal runs in VASP 6.6.1, with our own scripts for the search, the relaxations and the size correction", "known_error": "As it's run here, 20 levels of single acceptors were 0.53 eV from measured ones on average, or 122% of their mean depth, and mostly too deep. We count that as a miss. It gave no value for 4 more, which may be the harder ones. The tests of the method as it's run here weren't blind: the calculation, and our rules for which values count, were refined after results on those cases had been seen, though nothing was fitted to them. Localised holes have come out over 1 eV too deep, which for Li in MgO is over 150% of the measured depth."}, "values": {"host_band_gap_eV": 6.87, "stable_charges": [0, -1, -3], "further_charges_may_be_stable": true, "transition_levels": [{"charges": "0/-1", "above_valence_band_eV": 1.34, "below_conduction_band_eV": 5.53}, {"charges": "-1/-3", "above_valence_band_eV": 6.3, "below_conduction_band_eV": 0.58}], "capture_of_a_carrier": {"charge_before": 0, "captures": "electron", "zero_phonon_line_eV": 5.53, "relaxation_energy_eV": 0.97, "mean_phonon_energy_meV": 87, "huang_rhys_factor": 11.2, "classical_barrier_to_nonradiative_capture_eV": 5.34, "emission_peak_if_radiative_eV": 4.56, "emission_width_at_300_K_eV": 0.71}}}}, "agreement": "The functionals r²SCAN, HSE06 and DD-RSH-CAM agree that this defect can turn negative (an acceptor level), and that it is stable at a charge of 0, −1 and −3. A level counts here however deep it is, and needn't dope the crystal. Further charges may be stable in each. Of the levels that can be compared, (0/−1) differs most: r²SCAN, HSE06 and DD-RSH-CAM put it 18%, 11% and 20% of the way up their gaps, and differ by 9% of the gap. These results aren't independent: the hybrids start from r²SCAN's structures and spins, from each other's, or from their own with a further hole, and try no other charge, and r²SCAN takes HSE06's band edges.", "formation_energy_from_the_elements_in_mid_gap": {"about": "The guest comes from its element at 0 K, and any atom that it replaces returns to its own, so no compound limits their chemical potentials. The Fermi level is in the middle of HSE06's gap, and each method has its own lowest charge there. The elements have r²SCAN's structures and magnetic orders in each method, but for weak moments and moves worth under 0.05 eV, and any change that r²SCAN found in a larger supercell is added in each, unless the notes on HSE06 say otherwise. Unless it's noted otherwise, the r²SCAN and rev-vdW-DF2 values are VASP's, shifted by our DFT code's difference from it on single points in r²SCAN. The HSE06 value comes from the same code and supercells as its levels, with no dispersion forces. The rev-vdW-DF2 value comes from single points in VASP on r²SCAN's structures and spins, at each charge within 0.5 eV of the lowest in r²SCAN. HSE06's and rev-vdW-DF2's formation energies haven't been checked against measurements.", "r²SCAN": {"program": "VASP, shifted towards our DFT code", "charge": -1, "energy_eV": 4.0}, "HSE06": {"program": "our DFT code", "charge": -1, "energy_eV": 4.02, "by_charge_with_fermi_level_at_valence_band_top_eV": {"0": 6.27, "−1": 6.91, "−3": 17.84}}, "rev-vdW-DF2": {"program": "VASP, shifted towards our DFT code", "charge": -1, "energy_eV": 4.18}, "agreement": {"on_the_sign": "they agree", "spread_eV": 0.18, "spread_as_percent_of_the_mean_size": 4}}, "explaining_quantities": {"about": "These are for the first supercell, and the charges that came out stable, except those whose energy is only an estimate. Each functional relaxes from the last one's structure, and stops once it's predicted to gain under 8 meV more (16 in r²SCAN, after its first step), so distances may be a few hundredths of an Å off its own minimum, or still the last one's. One k-point can split bonds that should be equal, by as much as 6% for a soft centre in a narrow gap, and so a splitting of that size doesn't show a real distortion. A guest's move off its site may be false too. Orbitals are Kohn–Sham ones at the supercell's one k-point, which misses the band edges, and count from that functional's own valence-band top with no correction for the cell's charge, so they aren't transition levels. The nearest atoms needn't all be bonded.", "host_band_edges_on_r²SCAN's_structure_with_the_mean_potentials_aligned": {"r²SCAN": {"valence_band_top_eV": 0.0, "conduction_band_bottom_eV": 4.98}, "HSE06": {"valence_band_top_eV": -0.69, "conduction_band_bottom_eV": 5.08}}, "host_static_permittivity_in_r²SCAN_principal_values": [7.8, 7.8, 7.8], "r²SCAN": {"moments_and_shares": "within VASP's atomic spheres", "nearest_atoms_of_the_replaced_atom_Å": {"N": [1.73, 1.73, 1.74, 1.74]}, "by_charge": {"0": {"nearest_atoms_Å": {"N": [2.0, 2.0, 2.02, 2.09]}, "guest_off_its_site_Å": 0.12, "largest_move_of_a_host_atom_Å": 0.33, "percent_of_the_trapped_carrier_on_the_guest": 1}, "-1": {"nearest_atoms_Å": {"N": [2.0, 2.0, 2.01, 2.02]}, "guest_off_its_site_Å": 0.1, "largest_move_of_a_host_atom_Å": 0.3, "the_cell's_moment_μB": 0, "highest_filled_orbital": {"eV": -0.03, "percent_on_the_guest": 1}, "lowest_empty_orbital": {"eV": 5.34, "percent_on_the_guest": 1}}, "-3": {"nearest_atoms_Å": {"N": [2.19, 2.28, 2.29, 2.61]}, "guest_off_its_site_Å": 1.9, "largest_move_of_a_host_atom_Å": 0.31, "the_cell's_moment_μB": 0, "highest_filled_orbital": {"eV": 2.62, "percent_on_the_guest": 53}, "lowest_empty_orbital": {"eV": 5.39, "percent_on_the_guest": 1}}}}, "HSE06": {"moments_and_shares": "Hirshfeld's and Voronoi's, in our DFT code", "nearest_atoms_of_the_replaced_atom_Å": {"N": [1.73, 1.73, 1.74, 1.74]}, "by_charge": {"+1": {"is_settled": false, "nearest_atoms_Å": {"N": [1.98, 2.0, 2.01, 2.17]}, "guest_off_its_site_Å": 0.11, "largest_move_of_a_host_atom_Å": 0.77, "the_cell's_moment_μB": 0, "highest_filled_orbital": {"eV": -0.3, "percent_on_the_guest": 0}, "lowest_empty_orbital": {"eV": 3.98, "percent_on_the_guest": 3}}, "0": {"nearest_atoms_Å": {"N": [1.99, 1.99, 2.01, 2.1]}, "guest_off_its_site_Å": 0.12, "largest_move_of_a_host_atom_Å": 0.32, "the_cell's_moment_μB": 1, "moment_on_the_guest_μB": 0.01, "highest_filled_orbital": {"eV": -0.27, "percent_on_the_guest": 0}, "lowest_empty_orbital": {"eV": 1.21, "percent_on_the_guest": 1}}, "-1": {"nearest_atoms_Å": {"N": [2.01, 2.01, 2.02, 2.03]}, "guest_off_its_site_Å": 0.1, "largest_move_of_a_host_atom_Å": 0.32, "the_cell's_moment_μB": 0, "highest_filled_orbital": {"eV": -0.07, "percent_on_the_guest": 1}, "lowest_empty_orbital": {"eV": 6.13, "percent_on_the_guest": 0}}, "-3": {"nearest_atoms_Å": {"N": [2.2, 2.31, 2.31, 2.64]}, "guest_off_its_site_Å": 1.93, "largest_move_of_a_host_atom_Å": 0.32, "the_cell's_moment_μB": 0, "highest_filled_orbital": {"eV": 2.77, "percent_on_the_guest": 43}, "lowest_empty_orbital": {"eV": 6.17, "percent_on_the_guest": 3}}}}, "DD-RSH-CAM": {"moments_and_shares": "Hirshfeld's and Voronoi's, in our DFT code", "nearest_atoms_of_the_replaced_atom_Å": {"N": [1.73, 1.74, 1.74, 1.74]}, "by_charge": {"+1": {"is_settled": false, "nearest_atoms_Å": {"N": [1.98, 2.0, 2.01, 2.18]}, "guest_off_its_site_Å": 0.11, "largest_move_of_a_host_atom_Å": 0.77, "the_cell's_moment_μB": 0, "highest_filled_orbital": {"eV": -0.32, "percent_on_the_guest": 0}, "lowest_empty_orbital": {"eV": 5.11, "percent_on_the_guest": 3}}, "0": {"nearest_atoms_Å": {"N": [2.0, 2.0, 2.01, 2.1]}, "guest_off_its_site_Å": 0.13, "largest_move_of_a_host_atom_Å": 0.33, "the_cell's_moment_μB": 1, "moment_on_the_guest_μB": 0.01, "highest_filled_orbital": {"eV": -0.29, "percent_on_the_guest": 0}, "lowest_empty_orbital": {"eV": 2.69, "percent_on_the_guest": 1}}, "-1": {"nearest_atoms_Å": {"N": [2.02, 2.02, 2.02, 2.03]}, "guest_off_its_site_Å": 0.09, "largest_move_of_a_host_atom_Å": 0.32, "the_cell's_moment_μB": 0, "highest_filled_orbital": {"eV": -0.09, "percent_on_the_guest": 1}, "lowest_empty_orbital": {"eV": 7.24, "percent_on_the_guest": 0}}, "-3": {"nearest_atoms_Å": {"N": [2.18, 2.29, 2.29, 2.62]}, "guest_off_its_site_Å": 1.89, "largest_move_of_a_host_atom_Å": 0.32, "the_cell's_moment_μB": 0, "highest_filled_orbital": {"eV": 3.17, "percent_on_the_guest": 44}, "lowest_empty_orbital": {"eV": 7.29, "percent_on_the_guest": 3}}}}}, "structure": {"host": {"relaxed_in": "r²SCAN", "relaxed_by": "our DFT code", "cell": {"a": 7.606, "c": 2.906}, "sites": [["Si", "6h", 0.1754, 0.406, 0.25], ["N", "2c", "1/3", "2/3", 0.25], ["N", "6h", 0.3303, 0.2991, 0.25]], "starting_structure": "a measured one from the Crystallography Open Database"}, "defect_in_r²SCAN": {"supercell_vectors_Å": [[3.803, -6.587, 5.812], [-7.606, 0.0, 5.812], [-3.803, -6.587, -5.812]], "the_16_nearest_atoms_from_the_guest_by_charge_Å": {"0": [["N", -0.88, -0.51, 1.72], ["N", -0.89, -0.49, -1.72], ["N", 1.9, -0.68, 0.0], ["N", 0.34, 2.06, 0.0], ["Si", 0.08, 0.05, -2.96], ["Si", 0.08, 0.03, 2.96], ["N", -2.47, 1.79, 0.0], ["Si", -2.21, -1.49, -1.52], ["Si", -2.21, -1.49, 1.51], ["Si", 2.58, -1.09, 1.46], ["Si", -1.17, 2.94, 0.0], ["Si", 2.58, -1.1, -1.47], ["N", -2.11, -2.38, -0.01], ["Si", 2.0, 2.58, -0.01], ["N", 0.28, 1.76, 2.82], ["N", 0.31, 1.79, -2.8]], "-1": [["N", -0.85, -0.6, 1.71], ["N", -0.86, -0.58, -1.71], ["N", 0.33, 1.98, 0.01], ["N", 1.87, -0.78, 0.0], ["Si", 0.08, -0.03, -2.96], ["Si", 0.08, -0.05, 2.96], ["N", -2.45, 1.7, 0.0], ["Si", -1.1, 2.83, 0.0], ["Si", -2.19, -1.57, 1.5], ["Si", -2.19, -1.57, -1.51], ["Si", 1.93, 2.46, 0.0], ["Si", 2.57, -1.18, 1.46], ["Si", 2.57, -1.18, -1.46], ["N", -2.11, -2.47, -0.01], ["N", 0.31, 1.69, -2.89], ["N", 0.28, 1.67, 2.91]], "-3": [["N", 1.77, 1.3, 0.0], ["N", -1.04, 1.3, 1.57], ["N", -1.05, 1.3, -1.57], ["N", -2.54, -0.57, -0.01], ["Si", -2.42, 0.39, 1.49], ["Si", -2.42, 0.38, -1.5], ["Si", 2.42, 0.78, 1.44], ["Si", 2.42, 0.79, -1.44], ["Si", -2.12, -2.27, -0.01], ["N", 2.57, -0.97, -1.46], ["N", 2.58, -0.98, 1.47], ["Si", 2.52, -1.91, 0.0], ["N", 1.18, -3.06, 0.0], ["Si", -0.12, 1.85, 2.83], ["N", -1.29, -2.77, -1.46], ["Si", -0.14, 1.86, -2.83]]}}}, "notes": {"on all the methods": ["Charges from +1 to −3 were calculated, in a supercell of 84 atoms whose images lie 9.6 Å apart. There, at one mean-value k-point, away from Γ, VASP relaxed 49 defect structures with PBEsol, and then, with r²SCAN, the best at each charge that the defect held. A relaxation stops, often at its first step in the second functional, once it is predicted to gain under 4 meV more in the first or 8 meV in the second (16 after its first step), and that gain is counted. One that runs out of steps may have up to 50 meV left. The size correction (after Kumagai and Oba) uses a static permittivity of 7.7 to 7.8 by axis. Of the structures in PBEsol, 20 began from random distortions, at charges of 0, −1 and −3, and one of these came to no usable end. Where PBEsol left other forms near the best there, the lowest few were relaxed in r²SCAN too. Last, five in PBEsol began from the best structure of a nearby charge. That stage found no clearly lower state that is counted.", "Only the nearest neighbours are listed, so longer bonds may be left out.", "Every value leaves out spin–orbit coupling, which in r²SCAN hardly changes the host's gap.", "The host was relaxed with its symmetry kept. On a coarser k-mesh that both codes took, VASP's gap with the supercell's PAW files differs from our DFT code's in HSE06 by −0.003 eV (−0.1%), and in DD-RSH-CAM by +0.005 eV (+0.1%).", "DD-RSH-CAM's share of exact exchange comes from the electronic permittivity in r²SCAN, and wasn't made self-consistent. Fitted to the screening in the random-phase approximation on r²SCAN's bands, its inverse range is 1.46 Å⁻¹.", "The search can still miss a lower structure. In 91 settled defects of a random sample, twelve further random starting structures at each charge that they held lowered the least energy at some Fermi level by over 0.1 eV in 11, in r²SCAN's first supercell. The median of those falls was 0.4 eV (17% of the gap), and the largest 1.9 eV. Counting unstable charges too, 27 of 424 states fell by over 0.1 eV. This record's values include no such further random structures.", "To scale any error here, 0.1 eV is 1.7% of this crystal's gap in HSE06. The tests and other runs of ours that the methods' notes cite mostly used earlier builds of the programs."], "on r²SCAN": ["Aligned by the mean electrostatic potential, HSE06's valence-band top lies 0.69 eV below r²SCAN's, and its conduction-band bottom 0.10 eV above r²SCAN's, whose gap is 4.98 eV with the supercell's settings. Unless it is said below, a deep level stays put while those edges move, so its depth changes by that edge's shift.", "With r²SCAN, VASP also relaxed the states that are stable or nearly so in a larger supercell, of 168 atoms whose images lie 13.2 Å apart, and corrected them likewise. That changed their energies by −0.03 eV at 0, −0.02 eV at 0 with the hole trapped, −0.04 eV at −1, +0.02 eV at −2 and +0.08 eV at −3. The results include those changes, while the structures and the relaxation that follows a capture are the first cell's. Any other charge takes the change of the nearest one that was repeated without a trapped carrier. Counting from the valence-band top, the first cell alone gave (0/−1) at 1.06 eV; (−1/−3) at 5.39 eV.", "At the level (0/−1) the hole is localised on a single N (one with 1 In and 2 Si neighbours). Its energy is taken from the orbital that it empties, in the distorted cell with that orbital filled, since r²SCAN would spread it out, and moves with the valence-band top from r²SCAN to HSE06. The level (−1/−3) takes more than one electron at once (negative U), and there the charge −2 lies 0.78 eV higher. It isn't known whether the defect can turn positive, since no starting structure put a second hole into the first one's distortion.", "At a charge of −1, it has 4 N at 2.01 Å, where Si had 4 N at 1.73 Å. At a charge of −3, it has 4 N at 2.19 to 2.61 Å, where Si had 4 N at 1.73 Å (of which 1 N is now 3.72 Å away), and lies 1.9 Å off the site. At a charge of 0 the defect has the localised hole. 63% of its orbital is on one N, with 19% in all on two more N nearby. The first N's 2 bonds to Si, of 1.66 Å, lengthen by 0.08 Å, and its bond to In, of 2.01 Å, lengthens by 0.08 Å.", "At a charge of 0 the defect can capture an electron from the conduction-band bottom, which frees 4.73 eV. The atoms then move, by 1.3 amu^½ Å in mass-weighted distance, and give 0.77 eV to phonons, so the emission peaks at 3.95 eV. Of that relaxation, 0.23 eV is the correction for the cell's size, mostly for the ions' polarisation beyond it. The motion and its forces are only those within the cell. By the forces that set off that motion, the phonons' mean energy is 88 meV, and so the Huang–Rhys factor is 8.8. That makes the band 0.62 eV wide at half its height in the cold, and 0.64 eV at 300 K. The two states' parabolas cross 5.0 eV up, which is the classical barrier to capture without light. Any error in HSE06's gap passes into these energies. Stiff modes rule the phonons' mean energy, so the Huang–Rhys factor is a lower bound. The electron is taken from its band's edge, though by this method it first traps itself in this crystal, by perhaps 0.28 eV, which would lower the zero-phonon line by as much. In our tests of an earlier version of this method in GaN, emission peaks were 0.15 to 0.9 eV too low, or 4 to 26% of its gap.", "By this method a hole also traps itself in the perfect crystal, by 0.16 eV, so no more than the rest of its depth binds it to the defect.", "With the Fermi level at the valence-band top, the formation energy is 5.63 eV at a charge of +1. By these runs that charge is never stable, and in a larger cell the defect may not keep it.", "N₂ is taken as no richer than at 1000 K and 1 bar, and all else is at 0 K. With the Fermi level less than 0.49 eV below the conduction-band bottom its energy is below zero, so it would form until it had pushed the Fermi level back.", "The supercell's shape and volume were held, and the strain around this In reaches its images, so the formation energies may be too high or too low.", "The size correction reaches 1.9 eV in the first supercell, so the energy at a charge of −3 is less sure. By this method, the last electron at a charge of −3 is bound hardly more deeply, if at all, than one that traps itself in the perfect crystal, which gains perhaps 0.28 eV with its self-interaction avoided. So it may belong or pass to the host, and that charge may not be stable. HSE06 often makes so wide a gap too narrow, by a few tenths of an eV or, in the widest, by over 2 eV, so levels may lie further from one edge or both than is given, and one just inside the true gap may be missed. The edges' error also passes into the formation energies of charged states, and of those with a shallow or localised carrier.", "The chemical potentials rest on energies at 0 K in r²SCAN, by our DFT code, of the elements, the host and any competing phases, each relaxed within its symmetry and searched for lower magnetic states in small cells. Those phases were picked from lists of known and predicted crystals by earlier calculations and learned potentials' estimates, so one may have been missed. Unmeasured cells that seem to be only the host with a little of the guest weren't counted."], "on HSE06": ["Our DFT code then relaxed the perfect cell and eight of the defect's structures in HSE06, on the same lattice. The perfect cell's atoms hardly moved. The valence-band top and the gap of 5.77 eV are HSE06's by our DFT code for the crystal's own cell, whose atoms were relaxed likewise, but on a k-mesh and with its symmetry kept. That hardly changed the gap.", "A charge of +1 isn't counted, since its last carriers may belong to the host, and stay near the defect only in so small a cell. But it may be a real state of the defect.", "At each structure's end our DFT code searched for a lower electronic state, with the net spin free. The atoms were held in that search, so it can miss a state that is lower only once they have moved. For the states that count it found none more than 0.03 eV lower.", "At a charge of +1 the defect was also relaxed from the structure and spin that it first had in DD-RSH-CAM, which gave the state that counts, whose gain on relaxing is from there. At a charge of +1 the defect was also relaxed from this hybrid's state at a charge of 0, with a further hole put on another N nearby, which gave no clearly lower state with that hole trapped.", "With r²SCAN, VASP also relaxed the states that are stable or nearly so in a larger supercell, of 168 atoms whose images lie 13.2 Å apart, and corrected them likewise. That changed their energies by −0.02 eV at 0, −0.04 eV at −1, +0.02 eV at −2 and +0.08 eV at −3. HSE06 wasn't run in that cell, and its energies at those charges are given the same changes. Any other charge takes the change of the nearest one that was repeated without a trapped carrier. Where its own hole is spread and not trapped, that state takes the change of the one without it.", "As the Fermi level rises through the gap, the defect's charge seems to go from +1 to 0, then −1, then −3. (+1/0) isn't settled, and came out 0.02 eV above the valence-band top and 5.75 eV below the conduction-band bottom. (0/−1) lies 0.63 eV above the valence-band top and 5.13 eV below the conduction-band bottom. (−1/−3) lies 5.47 eV above the valence-band top and 0.30 eV below the conduction-band bottom. It takes more than one electron at once (negative U), and there the charge −2 lies 0.88 eV higher.", "Counting from the valence-band top, the study from r²SCAN's energies, in the same gap, has (0/−1) at 1.04 eV; (−1/−3) at 5.45 eV. That study's energy at a charge of 0 isn't plain r²SCAN's, whose self-interaction tends to spread a carrier. The trapped hole's energy is taken from its orbital, as calculated in the same structure without that carrier.", "At a charge of −1, it has 4 N at 2.02 Å, where Si had 4 N at 1.73 Å. At a charge of 0, with one unpaired electron and 61% of the atoms' spin on one N, it has 4 N at 1.99 to 2.10 Å, where Si had 4 N at 1.73 Å. At a charge of +1, it has 4 N at 1.98 to 2.17 Å, where Si had 4 N at 1.73 Å, and 2 N atoms have moved 0.6 to 0.8 Å off their sites, and two N have formed a bond of 1.58 Å. At a charge of −3, it has 4 N at 2.20 to 2.64 Å, where Si had 4 N at 1.73 Å (of which 1 N is now 3.75 Å away), and lies 1.9 Å off the site.", "The defect's own relaxation in HSE06 gained 0.00 eV at +1, 0.03 eV at 0, 0.01 eV at −1, 0.01 eV at −2 and 0.01 eV at −3. With self-interaction taken out, the study in r²SCAN traps a hole 1.04 eV from the valence-band top, at a charge of 0. Methods can differ by half an eV or more on such a carrier, even on one structure.", "At a charge of 0 the defect can capture an electron from the conduction-band bottom, which frees 5.13 eV. The atoms then move, by 1.3 amu^½ Å in mass-weighted distance, and give 0.86 eV to phonons, so the emission peaks at 4.27 eV. Of that relaxation, 0.24 eV is the correction for the cell's size, mostly for the ions' polarisation beyond it. The motion and its forces are only those within the cell. By the forces that set off that motion, the phonons' mean energy is 88 meV, and so the Huang–Rhys factor is 9.8. That makes the band 0.65 eV wide at half its height in the cold, and 0.67 eV at 300 K. The two states' parabolas cross 5.3 eV up, which is the classical barrier to capture without light. Any error in HSE06's gap passes into these energies. Stiff modes rule the phonons' mean energy, so the Huang–Rhys factor is a lower bound. This hybrid's light, as it's calculated here, wasn't checked against measurement.", "That near the conduction-band bottom, and at so high a charge, (−1/−3) may not lie in the gap at all, given the error of the correction for the cell's size.", "In the study in r²SCAN, the last electron at a charge of −3 is bound hardly more deeply, if at all, than one that traps itself in the perfect crystal, which gains perhaps 0.28 eV with its self-interaction avoided. So it may belong or pass to the host, and that charge may not be stable. HSE06 often makes so wide a gap too narrow, by a few tenths of an eV or, in the widest, by over 2 eV, so levels may lie further from one edge or both than is given, and one just inside the true gap may be missed.", "The search can miss holes that are trapped on separate anions, and the hybrid was given a further start for them only where its notes say so, on one choice of atoms. So a state with several holes may lie lower than any here, by some tenths of an eV or more, which would move or add levels on the valence band's side.", "This In has no valence electron left to give once the defect's charge is −1, so at +1 the further holes are on the host's atoms."], "on DD-RSH-CAM": ["Our DFT code then relaxed the perfect cell and eight of the defect's structures in DD-RSH-CAM, on the same lattice. The perfect cell's atoms moved by up to 0.01 Å, which gained 0.00 eV, and the defect's structures were given the same moves beforehand. The valence-band top and the gap of 6.87 eV are DD-RSH-CAM's by our DFT code for the crystal's own cell, whose atoms were relaxed likewise, but on a k-mesh and with its symmetry kept. That hardly changed the gap. DD-RSH-CAM's share of exact exchange falls from 100% at short range to 25% at long range, which is the inverse of the crystal's electronic permittivity, and is half way between at 0.3 Å.", "A charge of +1 isn't counted, since its last carriers may belong to the host, and stay near the defect only in so small a cell. But it may be a real state of the defect.", "At each structure's end our DFT code searched for a lower electronic state, with the net spin free. The atoms were held in that search, so it can miss a state that is lower only once they have moved. For the states that count it found none more than 0.03 eV lower.", "At a charge of +1 the defect was also relaxed from the structure and spin that it first had in HSE06, which gave no clearly lower state that it holds tightly. At a charge of +1 the defect was also relaxed from this hybrid's state at a charge of 0, with a further hole put on another N nearby, which gave no clearly lower state with that hole trapped.", "With r²SCAN, VASP also relaxed the states that are stable or nearly so in a larger supercell, of 168 atoms whose images lie 13.2 Å apart, and corrected them likewise. That changed their energies by −0.02 eV at 0, −0.04 eV at −1, +0.02 eV at −2 and +0.08 eV at −3. DD-RSH-CAM wasn't run in that cell, and its energies at those charges are given the same changes. Any other charge takes the change of the nearest one that was repeated without a trapped carrier. Where its own hole is spread and not trapped, that state takes the change of the one without it.", "As the Fermi level rises through the gap, the defect's charge seems to go from +1 to 0, then −1, then −3. (+1/0) isn't settled, and came out 0.46 eV above the valence-band top and 6.41 eV below the conduction-band bottom. (0/−1) lies 1.34 eV above the valence-band top and 5.53 eV below the conduction-band bottom. (−1/−3) lies 6.30 eV above the valence-band top and 0.58 eV below the conduction-band bottom. It takes more than one electron at once (negative U), and there the charge −2 lies 0.90 eV higher.", "Counting from the valence-band top, the study from r²SCAN's energies, in HSE06's gap of 5.8 eV, has (0/−1) at 1.04 eV; (−1/−3) at 5.45 eV. That puts (0/−1) 4.73 eV and (−1/−3) 0.32 eV below HSE06's conduction-band bottom. That study's energy at a charge of 0 isn't plain r²SCAN's, whose self-interaction tends to spread a carrier. The trapped hole's energy is taken from its orbital, as calculated in the same structure without that carrier.", "At a charge of −1, it has 4 N at 2.02 Å, where Si had 4 N at 1.73 Å. At a charge of 0, with one unpaired electron and 68% of the atoms' spin on one N, it has 4 N at 2.00 to 2.10 Å, where Si had 4 N at 1.73 Å. At a charge of +1, it has 4 N at 1.98 to 2.18 Å, where Si had 4 N at 1.73 Å, and 2 N atoms have moved 0.6 to 0.8 Å off their sites, and two N have formed a bond of 1.58 Å. At a charge of −3, it has 4 N at 2.18 to 2.62 Å, where Si had 4 N at 1.73 Å (of which 1 N is now 3.74 Å away), and lies 1.9 Å off the site.", "The defect's own relaxation in DD-RSH-CAM gained 1.39 eV at +1, 0.06 eV at 0, 0.02 eV at −1, 0.03 eV at −2 and 0.02 eV at −3. With self-interaction taken out, the study in r²SCAN traps a hole 1.04 eV from the valence-band top, at a charge of 0. Methods can differ by half an eV or more on such a carrier, even on one structure.", "At a charge of 0 the defect can capture an electron from the conduction-band bottom, which frees 5.53 eV. The atoms then move, by 1.5 amu^½ Å in mass-weighted distance, and give 0.97 eV to phonons, so the emission peaks at 4.56 eV. Of that relaxation, 0.24 eV is the correction for the cell's size, mostly for the ions' polarisation beyond it. The motion and its forces are only those within the cell. By the forces that set off that motion, the phonons' mean energy is 87 meV, and so the Huang–Rhys factor is 11. That makes the band 0.68 eV wide at half its height in the cold, and 0.71 eV at 300 K. The two states' parabolas cross 5.3 eV up, which is the classical barrier to capture without light. Any error in DD-RSH-CAM's gap passes into these energies. Stiff modes rule the phonons' mean energy, so the Huang–Rhys factor is a lower bound. This hybrid's light, as it's calculated here, wasn't checked against measurement.", "In the study in r²SCAN, the last electron at a charge of −3 is bound hardly more deeply, if at all, than one that traps itself in the perfect crystal, which gains perhaps 0.28 eV with its self-interaction avoided. So it may belong or pass to the host, and that charge may not be stable.", "The search can miss holes that are trapped on separate anions, and the hybrid was given a further start for them only where its notes say so, on one choice of atoms. So a state with several holes may lie lower than any here, by some tenths of an eV or more, which would move or add levels on the valence band's side.", "This In has no valence electron left to give once the defect's charge is −1, so at +1 the further holes are on the host's atoms."]}, "run_times": ["HSE06 single point, with a search for lower states, in our DFT code, 2 runs (84 atoms): 124 to 217 s each on 8 vCPUs (AMD EPYC).", "HSE06 relaxation, with a search for lower states, in our DFT code, 8 runs (84 atoms): 79 to 831 s each on 8 vCPUs (AMD EPYC).", "HSE06 band edges of the host in our DFT code (14 atoms): 9 s on 16 vCPUs (AMD EPYC).", "HSE06 relaxation of the host's own cell in our DFT code (14 atoms): 15 s on 8 vCPUs (AMD EPYC).", "HSE06 band edges of the host in our DFT code (14 atoms): 36 s on 8 vCPUs (Intel Xeon).", "DD-RSH-CAM single point, with a search for lower states, in our DFT code, 2 runs (84 atoms): 123 to 264 s each on 8 vCPUs (AMD EPYC).", "DD-RSH-CAM relaxation, with a search for lower states, in our DFT code, 8 runs (84 atoms): 142 to 1,136 s each on 8 vCPUs (AMD EPYC).", "DD-RSH-CAM band edges of the host in our DFT code (14 atoms): 12 s on 16 vCPUs (AMD EPYC).", "DD-RSH-CAM relaxation of the host's own cell in our DFT code (14 atoms): 55 s on 8 vCPUs (Intel Xeon).", "DD-RSH-CAM band edges of the host in our DFT code (14 atoms): 49 s on 8 vCPUs (Intel Xeon).", "HSE06 relaxation, with a search for lower states, in our DFT code (84 atoms): 12 s on one H200.", "DD-RSH-CAM relaxation, with a search for lower states, in our DFT code (84 atoms): 27 s on one H200.", "HSE06 single point of a reference in our DFT code, 2 runs (1 to 2 atoms): 13 to 24 s each on 8 vCPUs (AMD EPYC).", "r²SCAN single point, with a search for lower states, in our DFT code, 4 runs (84 atoms): 31 to 53 s each on 8 vCPUs (AMD EPYC).", "r²SCAN single point of a reference in our DFT code, 2 runs (1 to 2 atoms): 3 to 5 s each on 8 vCPUs (AMD EPYC)."]}